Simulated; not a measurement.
{"formula": "Na3CeNp2N6", "space_group": "C2/m", "property": "plasma frequency and Fermi velocity", "method": {"name": "r²SCAN", "program": "The DFT code and BoltzTraP2 26.3.1", "known_error": "In our tests on 28 metals, its plasma frequencies missed the measured ones by 13% in the median and were mostly too high, most of all in the magnets Fe and FeSn, at 1.7 and 2.6 times the measured."}, "notes": ["BoltzTraP2 interpolated the bands from 440 irreducible k-points. The sums over the Fermi surface are at 300 K, without spin–orbit coupling. The plasma frequency is Drude's, unscreened. All electrons are taken to have one mean free path λ, which isn't calculated. Correlations that make electrons heavier are left out.", "In reality an actinide's 5f bands are much changed by spin–orbit coupling and by correlation, which are left out, so these figures are only a rough guide wherever those bands reach the Fermi level.", "These are the figures of the magnetic order that is given, and can change much with that order.", "Where Ce's 4f states lie at the Fermi level, their correlation can make the real velocity and plasma frequency far lower.", "The remaining notes are on the crystal's structure and ground state.", "r²SCAN leaves the 4f electron of trivalent Ce at the Fermi level, which can make an insulator a metal. A partly filled 4f shell has several states in r²SCAN, and a calculation can end in one that is up to 0.1 eV per atom above the lowest.", "A partly filled 5f shell has several states in r²SCAN, and a calculation can end in one that is up to 0.1 eV per atom above the lowest, with another gap and another ranking of the magnetic orders. In our tests, r²SCAN's volumes for metals with moments on uranium, plutonium or americium ran from 6% too small to 15% too large.", "The ground state's moments on neptunium are the spins alone, without the orbital moments that spin–orbit coupling brings. The real moments on neptunium, and their order, may be quite different, and in many such metals they vanish.", "DFT can miss strong correlation in the 5f bands of neptunium, so the real states at the Fermi level may be quite different.", "r²SCAN can give a metal moments that are too large, or that the real one lacks, and can choose the wrong order."], "caution": "Some of these results are doubtful; see the notes after them.", "structure": {"cell": {"a": 14.776, "b": 3.573, "c": 7.006, "beta": 102.83}, "sites": [["Na", "2a", 0, 0, 0], ["Na", "4i", 0.329, 0, 0.6608], ["Ce", "2c", 0, 0, 0.5], ["Np", "4i", 0.3315, 0, 0.1674], ["N", "4i", 0.1559, 0, 0.6228], ["N", "4i", 0.1891, 0, 0.0609], ["N", "4i", 0.4722, 0, 0.2584]], "relaxed_in": "r²SCAN", "starting_structure": "a calculated one from the Alexandria database"}, "values": {"plasma_frequency_eV": 1.3, "rms_fermi_velocity_1e5_m_per_s": 3.36, "resistivity_times_mean_free_path_1e-16_ohm_m2": 97.7, "lowest_plasma_frequency_eV": 0.02, "highest_plasma_frequency_eV": 2.25, "resistivity_times_mean_free_path_along_best_axis_1e-16_ohm_m2": 32.6, "resistivity_times_mean_free_path_along_worst_axis_1e-16_ohm_m2": null}, "ground_state": {"method": "r²SCAN", "program": "dft", "energy_above_hull_meV_per_atom": 6, "magnetic_order": "antiferromagnetic"}, "notes_on_the_results": {"notes": ["The plasma frequency is 2.25 eV along b, 0.05 at 6° from c and 0.02 at 6° from the normal to the bc plane, with a root mean square of 1.30. On their own k-mesh, these sums have 0.086 states per eV and atom at the Fermi level.", "The resistivity times λ is 32.6 × 10⁻¹⁶ Ω m² along b, 65000 at 6° from c and over 100000 at 6° from the normal to the bc plane, with a harmonic mean of 97.7. A product of over 999 isn't given as a value, since it is only rough, and the k-mesh's noise can make it far too low.", "A plasma frequency under 0.2 eV may be mostly the k-mesh's noise.", "Its free electrons move almost only along one direction. Such a metal often opens a gap by a Peierls distortion, which needs a larger cell or less symmetry than the relaxation allows."]}, "run_times": {"this_property": ["r²SCAN single point with band energies, 5 runs (24 atoms, 294 k-points, spin-polarised): from 4.0 min (bands at 68 k-points) to 7.8 min (bands at 440 k-points) on 16 vCPUs (Intel Xeon), summing to 30 min.", "BoltzTraP2, band interpolation and Boltzmann transport, 3 runs (24 atoms, 4 bands): from 2 s (68 irreducible k-points) to 3 s (440 irreducible k-points) on 4 vCPUs (Intel Xeon), summing to 7 s.", "Together these used 8.0 vCPU-hours."]}}